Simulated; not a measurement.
{"formula": "HfTi5Mn4", "space_group": "P4/mmm", "property": "relaxed structure and formation energy", "method": {"name": "r²SCAN", "program": "dft", "known_error": "On magnetic metals in our tests, it missed measured formation enthalpies by 0.08 eV per atom and volumes by 2% on average. Its competing phases and elements may have used any of our builds. Put on one zero, their energies agreed within 0.13 meV per atom in nine of ten, but about one magnetic run in fifty ended in another state."}, "notes": ["A learned potential took the relaxation's first steps, and DFT finished it. No distortion of lower symmetry was looked for, except any that an order of spins or orbitals brings, so the crystal may be unstable against one.", "The values with spin–orbit coupling rest on a further run, with no atom moved and the spins started along c. All the others leave it out.", "The hull is built from a list of measured and predicted phases of these elements, in the same method. Most of those were relaxed by a learned potential and then loosely by DFT, which in a few left the potential's cell as it was.", "In our tests the cohesive energies of 22 transition metals missed by 0.4 eV per atom on average, and a compound carries its elements' errors in proportion.", "The states at the Fermi level are averaged over about 0.1 eV.", "A label such as Ti1 counts that element's sites, in the structure's order.", "The formation energy is relative to hcp Hf, ω-Ti (lower in r²SCAN than its usual form) and antiferromagnetic δ-Mn (lower in r²SCAN than its usual form).", "Our list of phases has no other structure of this formula, so none was compared.", "r²SCAN can give a metal moments that are too large, or that the real one lacks, and can choose the wrong order."], "caution": "Some of these results are doubtful; see the notes after them.", "values": {"formation_energy_eV_per_atom": -0.063, "energy_above_hull_meV_per_atom": 44, "cohesive_energy_eV_per_atom": 4.33, "band_gap_eV": 0.0, "states_at_fermi_level_per_eV_per_atom": 1.04, "unenhanced_sommerfeld_coefficient_mJ_per_K2_per_mol_of_atoms": 2.44, "density_g_per_cm3": 7.09, "volume_Å3_per_atom": 14.93, "magnetic_order": "ferrimagnetic", "kind_of_order_is_decided_in_this_method": false, "net_moment_μB_per_formula_unit": 2.98, "formation_energy_with_spin_orbit_eV_per_atom": -0.065, "band_gap_with_spin_orbit_eV": 0.0, "states_at_fermi_level_with_spin_orbit_per_eV_per_atom": 1.05, "dimensions_of_bonding": 3, "is_polar": false, "nearest_neighbours_Å": {"Ti–Mn": 2.57, "Hf–Ti": 3.02}, "neighbours": {"Hf": "8 Ti at 3.02 Å and 4 Hf at 3.04 Å [cuboctahedron]", "Ti1": "8 Mn at 2.62 Å and 6 Ti (4 at 3.04 and 2 at 3.07 Å)", "Ti2": "4 Mn at 2.57 Å, 5 Ti (1 at 2.88 and 4 at 3.04 Å) and 4 Hf at 3.02 Å", "Ti3": "8 Mn (4 at 2.60 and 4 at 2.66 Å) and 6 Ti (1 at 2.88, 4 at 3.04 and 1 at 3.07 Å)", "Mn1": "8 Ti (4 at 2.57 and 4 at 2.60 Å) and 5 Mn (1 at 3.03 and 4 at 3.04 Å)", "Mn2": "8 Ti (4 at 2.62 and 4 at 2.66 Å) and 6 Mn (1 at 3.01, 1 at 3.03 and 4 at 3.04 Å)"}, "shortest_distances_of_other_pairs_Å": {"Hf–Mn": 3.54}, "lowest_mixture_of_other_formulas": [{"formula": "TiMn", "space_group": "Pm-3m", "share_of_atoms": 0.4, "formation_energy_eV_per_atom": -0.124, "structure_is_by_analogy": true}, {"formula": "HfMn2", "space_group": "P6_3/mmc", "share_of_atoms": 0.3, "formation_energy_eV_per_atom": -0.192, "structure_is_from": "the Materials Project"}, {"formula": "Ti", "share_of_atoms": 0.3}], "energy_above_that_mixture_meV_per_atom": 44}, "structure": {"cell": {"a": 3.041, "c": 16.152}, "sites": [["Hf", "1a", 0, 0, 0], ["Ti", "1d", 0.5, 0.5, 0.5], ["Ti", "2h", 0.5, 0.5, 0.1314], ["Ti", "2h", 0.5, 0.5, 0.3098], ["Mn", "2g", 0, 0, 0.2191], ["Mn", "2g", 0, 0, 0.4069]], "relaxed_in": "r²SCAN", "before_relaxation": {"source": "a calculated one from the Alexandria database", "space_group": "P4/mmm", "cell": {"a": 3.015, "c": 16.047}, "sites": [["Hf", "1a", 0, 0, 0], ["Ti", "1d", 0.5, 0.5, 0.5], ["Ti", "2h", 0.5, 0.5, 0.135], ["Ti", "2h", 0.5, 0.5, 0.3144], ["Mn", "2g", 0, 0, 0.2198], ["Mn", "2g", 0, 0, 0.4076]]}}, "notes_on_the_results": {"notes": ["The magnetic order is undecided, since the lowest states are too close to rank with confidence."]}, "run_times": {"relaxation_and_ground_state": ["The learned potential PET-OMat, first guess at the structure, which DFT may not use (10 atoms): 11 s on 4 vCPUs (AMD EPYC).", "r²SCAN single point, 2 runs (10 atoms, spin-polarised): 37 s (64 k-points) and 71 s (288 k-points, light settings) on 4 vCPUs (AMD EPYC).", "r²SCAN single point, 6 runs (20 atoms, spin-polarised, light settings): from 42 s (196 k-points) to 7.5 min (144 k-points) on 16 vCPUs, summing to 12 min.", "r²SCAN relaxation, 5 runs: from 13 s (10 atoms, 288 k-points, 7 steps) to 94 s (20 atoms, 144 k-points, spin-polarised, 9 steps) on 16 vCPUs (AMD EPYC), summing to 3.1 min.", "r²SCAN single point, 18 runs (10 atoms): from 13 s (324 k-points, light settings) to 68 s (324 k-points, spin-polarised, light settings) on 4 vCPUs (AMD EPYC), summing to 11 min.", "r²SCAN single point, 18 runs (spin-polarised): from 15 s (10 atoms, 576 k-points) to 66 s (20 atoms, 200 k-points, light settings) on 16 vCPUs, summing to 13 min.", "r²SCAN single point with band energies (10 atoms, 576 k-points, bands at 162 k-points, spin-polarised): 26 s on 16 vCPUs (AMD EPYC).", "r²SCAN single point with density of states (10 atoms, 162 k-points, 1,296-point k-mesh for the density of states, spin-polarised): 19 s on 16 vCPUs (AMD EPYC).", "r²SCAN+SOC single point with density of states (10 atoms, 162 k-points, 1,296-point k-mesh for the density of states): 37 s on 16 vCPUs (AMD EPYC).", "Together these used 8.8 vCPU-hours."]}}